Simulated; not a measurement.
{"series": "Capture at the levels of Sc_Hf in hafnon, HfSiO₄", "what_changes": "the charge", "about": "These values are gathered from the members' own records, and the series may have further members that aren't given here. A pair of members is compared in the methods that have both. The methods disagree on it if two put it in opposite orders, each by more than any stated margin, and it's otherwise too close to tell if one is within that margin. Signs are counted likewise. A percentage is null where the mean size is within the margin. Agreement between methods doesn't show that they're right.", "quantities": [{"quantity": "the level above the valence band, in eV", "methods_and_checks": ["DFT, in supercells of 120 to 224 sites, with the screened hybrid HSE06, r²SCAN with 1/ε∞ of exact exchange (DD-r²SCAN), the middle-range hybrid HISS and plain r²SCAN. Each has its own band edges and its own curves, along the line between the two charges' minima. A small v is a vacancy. HSE06's levels passed their lab check, missing 55 measured ones, mostly in Si, Ge and GaN, by 0.13 eV on average (10% of the gap), while HISS's and r²SCAN's failed it. HSE06's differences within a host missed by 0.14 eV, nearly their own mean size, its only three in oxides were about 0.4 eV too shallow, and no gate oxide or silicon nitride was checked."], "members": [{"member": "(+1/0)", "note": "Its own record has further notes. The search for starts, in HSE06 or r²SCAN, met a state well under its own lowest Sc_Hf(+1), at this charge or another, in which the host had rearranged further or another defect had formed. That state wasn't taken as a start. The search for starts, in HSE06 or r²SCAN, met a state well under its own lowest Sc_Hf(0), at this charge or another, in which the host had rearranged further or another defect had formed. That state wasn't taken as a start.", "HSE06": 0.13, "DD-r²SCAN": 0.88, "HISS": 0.66}, {"member": "(0/-1)", "note": "Its own record has further notes. The search for starts, in HSE06 or r²SCAN, met a state well under its own lowest Sc_Hf(0), at this charge or another, in which the host had rearranged further or another defect had formed. That state wasn't taken as a start.", "HSE06": 0.41, "DD-r²SCAN": 1.12, "HISS": 0.9}], "agreement": {"margin": 0.03, "all methods": {"on_each_member's_sign": {"agree": 2, "disagree": 0}, "on_each_pair's_order": {"disagree": 0}}, "DD-r²SCAN against HSE06": {"on_each_member's_sign": {"agree": 2, "disagree": 0}, "on_each_pair's_order": {"disagree": 0}, "mean_difference": 0.73, "mean_absolute_difference_as_percent_of_the_mean_size": 270.4, "mean_absolute_difference_in_changes_between_members_as_percent_of_their_mean_size": 14.3}, "HISS against HSE06": {"on_each_member's_sign": {"agree": 2, "disagree": 0}, "on_each_pair's_order": {"disagree": 0}, "mean_difference": 0.51, "mean_absolute_difference_as_percent_of_the_mean_size": 188.9, "mean_absolute_difference_in_changes_between_members_as_percent_of_their_mean_size": 14.3}}}, {"quantity": "the mean of the two charges' relaxation energies, in eV", "methods_and_checks": ["DFT, in supercells of 120 to 224 sites, with the screened hybrid HSE06, r²SCAN with 1/ε∞ of exact exchange (DD-r²SCAN), the middle-range hybrid HISS and plain r²SCAN. Each has its own band edges and its own curves, along the line between the two charges' minima. A small v is a vacancy. These missed their lab check: 20 in HSE06, mostly in GaN, were too large by 0.17 eV on average (53% of their mean), as an offset and not a factor, though changes within a host were good to 28%."], "members": [{"member": "(+1/0)", "note": "Its own record has further notes. HSE06's, DD-r²SCAN's and HISS's rest on an extended curve.", "HSE06": 1.06, "DD-r²SCAN": 1.34, "HISS": 1.45}, {"member": "(0/-1)", "note": "Its own record has further notes. HSE06's, DD-r²SCAN's and HISS's rest on an extended curve.", "HSE06": 1.21, "DD-r²SCAN": 1.38, "HISS": 1.49}], "agreement": {"margin": 0.03, "all methods": {"on_each_member's_sign": {"agree": 2, "disagree": 0}, "on_each_pair's_order": {"disagree": 0}}, "DD-r²SCAN against HSE06": {"on_each_member's_sign": {"agree": 2, "disagree": 0}, "on_each_pair's_order": {"disagree": 0}, "mean_difference": 0.225, "mean_absolute_difference_as_percent_of_the_mean_size": 19.8, "mean_absolute_difference_in_changes_between_members_as_percent_of_their_mean_size": 73.3}, "HISS against HSE06": {"on_each_member's_sign": {"agree": 2, "disagree": 0}, "on_each_pair's_order": {"disagree": 0}, "mean_difference": 0.335, "mean_absolute_difference_as_percent_of_the_mean_size": 29.5, "mean_absolute_difference_in_changes_between_members_as_percent_of_their_mean_size": 73.3}}}, {"quantity": "the classical barrier to capturing a hole, in eV, where the level is in the gap and the curves give one under 2.5", "methods_and_checks": ["DFT, in supercells of 120 to 224 sites, with the screened hybrid HSE06, r²SCAN with 1/ε∞ of exact exchange (DD-r²SCAN), the middle-range hybrid HISS and plain r²SCAN. Each has its own band edges and its own curves, along the line between the two charges' minima. A small v is a vacancy. These missed their lab check: half of 16 in HSE06 were 0.12 to 2.3 eV where the measured activation energy is under 0.09, so a high one doesn't show that the real capture is slow."], "members": [{"member": "(+1/0)", "note": "Its own record has further notes. HSE06's and DD-r²SCAN's rest on an extended curve.", "DD-r²SCAN": 0.03}, {"member": "(0/-1)", "note": "Its own record has further notes. HSE06's, DD-r²SCAN's and HISS's rest on an extended curve.", "DD-r²SCAN": 0.0, "HISS": 0.04}]}]}